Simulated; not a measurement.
{"formula": "Cs2KInSb2", "space_group": "Ibam", "property": "Mössbauer parameters", "of": {"nucleus": "121Sb"}, "method": {"name": "r²SCAN+rVV10", "program": "dft", "known_error": "In our tests its isomer shifts missed 16 measured ones by 0.5 mm/s on average, and its quadrupole couplings missed 83 measured ones of various elements, three of them Sb's, by 10% in the median."}, "notes": ["The parameters are for atoms at rest. Velocities are for the γ ray of 37.13 keV. The coupling is eQVzz, for the ground level's tabulated quadrupole moment Q of −543 mb (Stone, IAEA, INDC(NDS)-0833, 2021).", "The isomer shift is against InSb, from the density at the nucleus by a straight line that is fitted to the measured shifts of 16 sites. In our tests that line put InSb itself at +0.47 mm/s, and not at zero. How well it ranks similar crystals hasn't been tested.", "Spin–orbit coupling is left out, which can move the gradients at and beside In and Sb. In our tests it moved some heavy elements' by next to nothing, and Bi's in Bi₂Se₃ by over half.", "The remaining notes are on the crystal's structure and ground state.", "The gap in r²SCAN+rVV10 is typically 20 to 30% too narrow, by our tests.", "With spin–orbit coupling a gap in r²SCAN+rVV10 is usually too narrow, so it needn't be nearer the real one than the gap without."], "values": {"sites": {"Sb": {"isomer_shift_mm_per_s": 0.44, "quadrupole_coupling_mm_per_s": 11.42, "Vzz_1e21_V_per_m2": -26.1, "asymmetry": 0.16, "Vzz_axis": "at 88° to its shortest bond (to In)"}}}, "structure": {"cell": {"a": 7.949, "b": 16.769, "c": 7.561}, "sites": [["Cs", "8j", 0.2542, 0.3292, 0], ["K", "4a", 0, 0, 0.25], ["In", "4b", 0.5, 0, 0.25], ["Sb", "8j", 0.1963, 0.5955, 0]], "relaxed_in": "r²SCAN+rVV10", "starting_structure": "a calculated one from the Open Quantum Materials Database"}, "ground_state": {"method": "r²SCAN+rVV10", "program": "dft", "energy_above_hull_meV_per_atom": 0, "magnetic_order": "none"}, "notes_on_the_results": {"notes": ["By Löwdin's projections, Sb's valence shell holds 1.60 s and 3.93 p electrons, of which the p orbital along the axis of Vzz holds 1.53 electrons, and the two across it 1.20 each on average. These counts move charge from anions to cations, so they compare only between sites with like neighbours, and to about 0.03 electron. In our tests such counts followed large changes of a gradient, but not always those of about 10%. In a few test crystals an s electron was worth about −19 mm/s of shift, and a p electron +1."]}, "run_times": {"this_property": ["r²SCAN+rVV10 single point with electric field gradients (12 atoms, 75 k-points): 27 s on 4 vCPUs (AMD EPYC).", "r²SCAN+rVV10 single point (12 atoms, 75 k-points): 27 s on 4 vCPUs (AMD EPYC).", "Together these used 3.6 vCPU-minutes."]}}